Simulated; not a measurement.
{"formula": "Cu2InF6", "space_group": "P-1", "property": "orbital make-up of the electronic states", "method": {"name": "r²SCAN+U (U = 3 eV on Cu), with Löwdin's projections of the states", "program": "our DFT code", "known_error": "In our tests on eleven compounds of Cr to Ni, VASP's U, which acts on other orbitals than our DFT code's, gave the d states 1 to 9 points more of the valence edge, in one made the lowest empty state another band's, and moved the d states' centre up by up to 0.4 eV and the anion's p down by up to 0.6 in the five where those were compared, while another choice of orbitals often changes a share by 10 to 60% of itself."}, "notes": ["Our DFT code projects the states on free atoms' orbitals, made orthogonal by Löwdin's method, and our own script averages over energy, so counts and shares are approximate.", "A shell's centre is the mean energy of the middle 80% of its filled states, over all its element's atoms, and its marks are the means around their 10% and 90% points. Its count includes its share of the bonds, so a formally empty shell has one too.", "What a shell has below the lowest energy that is counted, as in the 2s bands of N, O and F, is left out, so its count can be short.", "Energies are from the valence-band top, and states are counted down to −12 eV, or −17 for In 5s. A shell may have gaps between its marks, so its centre is a mean and needn't be a level. Weight in a distant band can pull a mark far out, and the centre too.", "The U lowers the filled states of the shell that it acts on and raises the empty ones, so these figures depend on its size.", "The shares of the highest filled and the lowest empty state are means over any states that are degenerate with them. Those within 0.3 eV can differ, since a flatter band nearby can outweigh that state.", "The rest of the states lies in shells that aren't named, such as most elements' outer s, or in no orbital, as between the atoms. Most metals' empty p shells aren't projected on, so their neighbours' counts and shares take in part of that weight.", "These states are calculated without spin–orbit coupling, which would split In 5p.", "The remaining notes are on the crystal's structure and ground state.", "In our tests on five chlorides and bromides, the gap in r²SCAN with a U was up to 1.5 eV too narrow. We have tested no fluoride, whose gap may be several eV too narrow.", "r²SCAN+U can choose the wrong magnetic order, or give one to a crystal that really has none.", "With a U, an order of the d orbitals can distort a crystal far more than it really does."], "caution": "The crystal's structure or ground state is in some doubt; see the notes after the results.", "structure": {"cell": {"a": 5.713, "b": 5.819, "c": 7.983, "alpha": 109.36, "beta": 93.84, "gamma": 108.88}, "sites": [["Cu", "2i", 0.2433, 0.6204, 0.1845], ["Cu", "2i", 0.3911, 0.7028, 0.6744], ["In", "1a", 0, 0, 0], ["In", "1b", 0, 0, 0.5], ["F", "2i", 0.0109, 0.1152, 0.7784], ["F", "2i", 0.0999, 0.6815, 0.8714], ["F", "2i", 0.1824, 0.7365, 0.4809], ["F", "2i", 0.3211, 0.3284, 0.5448], ["F", "2i", 0.356, 0.2898, 0.1378], ["F", "2i", 0.4867, 0.0655, 0.7881]], "relaxed_in": "r²SCAN+U (U = 3 eV on Cu)", "starting_structure": "a calculated one from the Alexandria database"}, "values": {"filled_shells": {"Cu 3d": {"electrons_per_atom": 9.5, "centre_eV": -2.84, "lower_mark_eV": -6.2, "upper_mark_eV": -1.0}, "In 5s": {"electrons_per_atom": 0.4, "centre_eV": -8.43, "lower_mark_eV": -9.0, "upper_mark_eV": -5.8}, "In 5p": {"electrons_per_atom": 0.5, "centre_eV": -6.8, "lower_mark_eV": -8.0, "upper_mark_eV": -4.7}, "F 2p": {"electrons_per_atom": 5.6, "centre_eV": -5.73, "lower_mark_eV": -7.5, "upper_mark_eV": -4.0}}, "shares_within_0.3_eV_of_the_valence_band_top_percent": {"Cu 3d": 85, "F 2p": 9, "In 5s": 1, "the rest": 4}, "shares_within_0.3_eV_of_the_conduction_band_bottom_percent": {"Cu 3d": 78, "F 2p": 17, "In 5s": 1, "In 5p": 1, "the rest": 4}, "shares_of_the_highest_filled_state_percent": {"Cu 3d": 85, "F 2p": 12, "the rest": 3}, "shares_of_the_lowest_empty_state_percent": {"Cu 3d": 78, "F 2p": 13, "In 5p": 2, "the rest": 7}, "other_spins_edge_below_the_valence_band_top_eV": 0.78, "other_spins_edge_above_the_conduction_band_bottom_eV": 0.49, "top_and_bottom_have_opposite_spins": false}, "ground_state": {"method": "r²SCAN+U", "program": "our DFT code", "energy_above_hull_meV_per_atom": 89, "magnetic_order": "ferromagnetic", "kind_of_order_is_decided_in_this_method": false}, "notes_on_the_results": {"notes": ["The remaining notes are on the crystal's structure and ground state.", "The crystal's relaxation began in space group C2/m with 9 atoms in the primitive cell, and didn't keep that symmetry.", "The lowest calculated mixture of competing phases rests on the fitted energy of Cu, with which that metal's compounds are usually off by 0.1 eV for each of its atoms, and seldom by over 0.3. Alloys and other metal-rich compounds of Cu are left out in r²SCAN+U, and one of them might lower the mixture.", "The magnetic order is undecided, since the lowest states are too close to rank with confidence.", "The gap depends on the order: in r²SCAN+U and on the same k-points, another state, with opposed spins and no net moment, has a gap that is 0.06 eV wider.", "The electrons with a U may settle in several states, and this is the lowest that a search found in this cell."]}, "run_times": {"this_property": ["Our DFT code, r²SCAN+U single point with density of states (36 atoms, 108 k-points, 440-point k-mesh for the density of states, spin-polarised): 7.2 min on 16 vCPUs (AMD EPYC)."]}}